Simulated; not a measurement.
{"formula": "TlMnSbSe3", "space_group": "P2_1/m", "property": "magnetic ground state among collinear orders", "method": {"name": "r²SCAN+rVV10", "program": "dft", "known_error": "On insulators without a U in our tests, it told rightly whether a magnet has a net moment or is an antiferromagnet in 124 of 135, missed measured ordered moments by 0.4 μB on average, and gave an order to 9 of 22 that really have none. Its competing phases and elements may have used any of our builds. Put on one zero, their energies agreed within 0.13 meV per atom in nine of ten, but about one magnetic run in fifty ended in another state."}, "notes": ["The moments are spins alone, and a site's is that within a sphere whose radius is about 0.4 of its atom's shortest bond.", "The values with spin–orbit coupling rest on a further run, with no atom moved and the spins started along c. All the others leave it out.", "Without a U, the gap in r²SCAN+rVV10 of a compound with moments on an open d shell can be several times too narrow.", "With spin–orbit coupling a gap in r²SCAN+rVV10 is usually too narrow, so it needn't be nearer the real one than the gap without."], "caution": "Some of these results are doubtful; see the notes after them.", "values": {"magnetic_order": "antiferromagnetic", "kind_of_order_is_decided_in_this_method": true, "net_moment_μB_per_formula_unit": 0.0, "site_moments_μB": {"Mn": [4.13, -4.13]}, "with_spin_orbit": {"sizes_of_spin_moments_μB": {"Mn": 4.13}}, "without_it_on_the_same_k_points": {"sizes_of_spin_moments_μB": {"Mn": 4.13}}, "list_of_orders": [{"order": "spins opposed in all of the Mn–Mn pairs at 3.14 Å and half at 8.23 Å", "energy_meV_per_magnetic_atom": -174}, {"order": "the ground state's order (spins opposed in all of the Mn–Mn pairs at 3.14 Å and all at 8.23 Å)", "energy_meV_per_magnetic_atom": -173}, {"order": "spins opposed in all of the Mn–Mn pairs at 3.14 Å and none at 8.23 Å", "energy_meV_per_magnetic_atom": -173}, {"order": "spins opposed in half of the Mn–Mn pairs at 3.14 Å and half at 8.23 Å", "energy_meV_per_magnetic_atom": -136}, {"order": "parallel spins", "energy_meV_per_magnetic_atom": 0}]}, "structure": {"cell": {"a": 8.874, "b": 4.157, "c": 9.541, "beta": 102.64}, "sites": [["Tl", "2e", 0.1838, 0.25, 0.2251], ["Mn", "2e", 0.08, 0.25, 0.5997], ["Sb", "2e", 0.6639, 0.25, 0.1293], ["Se", "2e", 0.1181, 0.25, 0.8718], ["Se", "2e", 0.5665, 0.25, 0.8473], ["Se", "2e", 0.7982, 0.25, 0.4806]], "relaxed_in": "r²SCAN+rVV10", "starting_structure": "a calculated one from the Alexandria database"}, "ground_state": {"method": "r²SCAN+rVV10", "program": "dft", "energy_above_hull_meV_per_atom": 31}, "notes_on_the_results": {"notes": ["By their coarse meshes of k-points, the list's energies can be several meV off.", "Spins are opposed in all of the Mn–Mn pairs at 2.96 Å and in none at 4.16 Å. The spins form alternating (010) layers, 2.1 Å apart.", "This is the lowest state found from nine collinear starts. The list's distances and energies, per Mn, are from rougher runs with fewer k-points, on the structure relaxed from parallel spins. With the two compared states relaxed and with the full k-points, this state lies 209 meV per Mn below parallel spins. The order that is lowest in the list has no final run to set against this one, so the pattern of the opposed spins is in doubt. The list leaves out further states, from −1.7 up."]}}